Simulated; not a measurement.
{"formula": "C13H14AgBF4N2S2", "space_group": "P-1", "property": "orbital make-up of the electronic states", "method": {"name": "r²SCAN+rVV10, with Löwdin's projections of the states", "program": "our DFT code", "known_error": "In our tests on 61 crystals, our DFT code and VASP agreed within 0.05 eV on a centre and 1 point on a share nine times in ten, but another choice of orbitals often changes a share by 10 to 60% of itself, and typically moves a centre by 0.1 eV, or by 0.3 for an early metal's d and 0.7 for a metal's p."}, "notes": ["Our DFT code projects the states on free atoms' orbitals, made orthogonal by Löwdin's method, and our own script averages over energy, so counts and shares are approximate.", "A shell's centre is the mean energy of the middle 80% of its filled states, over all its element's atoms, and its marks are the means around their 10% and 90% points. Its count includes its share of the bonds, so a formally empty shell has one too.", "Energies are from the valence-band top, and states are counted down to −12 eV. A shell may have gaps between its marks, so its centre is a mean and needn't be a level. Weight in a distant band can pull a mark far out, and the centre too.", "The shares of the highest filled and the lowest empty state are means over any states that are degenerate with them. Those within 0.3 eV can differ, since a flatter band nearby can outweigh that state.", "The rest of the states lies in shells that aren't named, such as most elements' outer s, or in no orbital, as between the atoms. Most metals' empty p shells aren't projected on, so their neighbours' counts and shares take in part of that weight.", "The remaining notes are on the crystal's structure and ground state.", "r²SCAN+rVV10 puts Cu's and Ag's filled d levels too high, so such a compound's gap is typically 0.6 to 1.1 eV too narrow, and can close."], "caution": "Some of these results are doubtful; see the notes after them.", "structure": {"cell": {"a": 9.315, "b": 10.377, "c": 9.643, "alpha": 67.37, "beta": 87.67, "gamma": 61.63}, "sites": [["Ag", "2i", 0.0913, 0.4139, 0.1812], ["B", "2i", 0.2886, 0.9697, 0.4046], ["C", "2i", 0.122, 0.6512, 0.5799], ["C", "2i", 0.1287, 0.979, 0.8261], ["C", "2i", 0.1572, 0.3953, 0.6571], ["C", "2i", 0.191, 0.0917, 0.7301], ["C", "2i", 0.2178, 0.8214, 0.8082], ["C", "2i", 0.2385, 0.6233, 0.4855], ["C", "2i", 0.2744, 0.3587, 0.5631], ["C", "2i", 0.3151, 0.4746, 0.4775], ["C", "2i", 0.2978, 0.4994, 0.9418], ["C", "2i", 0.3735, 0.229, 0.0436], ["C", "2i", 0.4219, 0.4745, 0.8529], ["C", "2i", 0.4798, 0.6787, 0.141], ["C", "2i", 0.5046, 0.8035, 0.0451], ["N", "2i", 0.0818, 0.5397, 0.6646], ["N", "2i", 0.2761, 0.3774, 0.0375], ["H", "2i", 0.005, 0.9639, 0.2095], ["H", "2i", 0.0568, 0.7657, 0.5886], ["H", "2i", 0.1512, 0.9554, 0.9464], ["H", "2i", 0.155, 0.1309, 0.6084], ["H", "2i", 0.1894, 0.8412, 0.6909], ["H", "2i", 0.2668, 0.7171, 0.4208], ["H", "2i", 0.3258, 0.0331, 0.7566], ["H", "2i", 0.3344, 0.2428, 0.5576], ["H", "2i", 0.3514, 0.7659, 0.8405], ["H", "2i", 0.3509, 0.1359, 0.1228], ["H", "2i", 0.4083, 0.4459, 0.4066], ["H", "2i", 0.3847, 0.7015, 0.211], ["H", "2i", 0.4302, 0.9236, 0.0399], ["H", "2i", 0.437, 0.5742, 0.7773], ["S", "2i", 0.0961, 0.2632, 0.7785], ["S", "2i", 0.1518, 0.6865, 0.9365], ["F", "2i", 0.1294, -0.0083, 0.4216], ["F", "2i", 0.2871, 0.1136, 0.3779], ["F", "2i", 0.3335, 0.9307, 0.2789], ["F", "2i", 0.4017, 0.8451, 0.5366]], "relaxed_in": "r²SCAN+rVV10", "starting_structure": "a measured one from the Crystallography Open Database"}, "values": {"filled_shells": {"Ag 4d": {"electrons_per_atom": 9.8, "centre_eV": -2.27, "lower_mark_eV": -3.8, "upper_mark_eV": -1.1}, "B 2p": {"electrons_per_atom": 0.8, "centre_eV": -6.63, "lower_mark_eV": -7.0, "upper_mark_eV": -5.7}, "C 2p": {"electrons_per_atom": 2.8, "centre_eV": -5.25, "lower_mark_eV": -9.6, "upper_mark_eV": -2.0}, "N 2p": {"electrons_per_atom": 3.6, "centre_eV": -4.97, "lower_mark_eV": -9.9, "upper_mark_eV": -1.4}, "H 1s": {"electrons_per_atom": 0.7, "centre_eV": -5.95, "lower_mark_eV": -10.2, "upper_mark_eV": -3.0}, "S 3p": {"electrons_per_atom": 3.9, "centre_eV": -2.87, "lower_mark_eV": -6.8, "upper_mark_eV": -0.2}, "F 2p": {"electrons_per_atom": 5.6, "centre_eV": -4.41, "lower_mark_eV": -7.2, "upper_mark_eV": -2.8}}, "shares_within_0.3_eV_of_the_valence_band_top_percent": {"S 3p": 41, "C 2p": 23, "Ag 4d": 16, "N 2p": 10, "H 1s": 3, "F 2p": 1, "the rest": 6}, "shares_within_0.3_eV_of_the_conduction_band_bottom_percent": {"C 2p": 65, "N 2p": 21, "S 3p": 2, "Ag 4d": 1, "H 1s": 1, "the rest": 10}, "shares_of_the_highest_filled_state_percent": {"S 3p": 54, "C 2p": 30, "N 2p": 7, "Ag 4d": 3, "H 1s": 3, "the rest": 2}, "shares_of_the_lowest_empty_state_percent": {"C 2p": 65, "N 2p": 21, "S 3p": 2, "H 1s": 1, "Ag 4d": 1, "the rest": 11}}, "ground_state": {"method": "r²SCAN+rVV10", "program": "our DFT code", "energy_above_hull_meV_per_atom": 185, "magnetic_order": "none"}, "notes_on_the_results": {"notes": ["What a shell has below the lowest energy that is counted, as in the 2s bands of N, O and F, is left out, so its count can be short. That limit may run through a band here, so the marks and centres of H 1s may depend on it.", "The remaining notes are on the crystal's structure and ground state.", "The crystal's relaxation moved far from the starting structure.", "Its volume ends 7% smaller and its cell's c ends 10% shorter than in the measured structure from which it began. The calculation leaves out thermal and zero-point expansion."]}, "run_times": {"this_property": ["Our DFT code, r²SCAN+rVV10 single point with density of states (74 atoms, 3×3×3 k-mesh, 7×7×7 k-mesh for the density of states): 4.6 min on 16 vCPUs (Intel Xeon)."]}}